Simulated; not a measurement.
{"formula": "Ca4CuIn3", "space_group": "P4/mmm", "property": "optical response and colour of a metal", "method": {"name": "r²SCAN", "program": "dft", "known_error": "In our tests on 21 metals, its reflectance near 633 nm missed the measured one by 4 percentage points in the median, but by 19 to 28 in copper, TiN and AuAl₂, and in an earlier test by 38 in VN."}, "notes": ["The spectrum is that of independent particles, without local fields or spin–orbit coupling. The free electrons' damping isn't calculated, but taken as 0.1 eV. The transitions between bands are smeared by 0.1 eV, and their lifetimes, which would smooth peaks and dips, are left out.", "A reflectance is a flat surface's at normal incidence, and the colour is that of its mirror reflection in daylight. They and ε are means over polarisations. The film is free-standing and has that mean ε, and the sunlight is AM1.5G. The sphere is far smaller than the wavelength, and a value for a range is a mean over photon energy.", "The lowest plasmon is taken as the first energy at which ε₁ rises through zero with an ε₂ under 2, or under 5 if that zero is sharp. The strongest peak of energy loss can lie far higher. Over 8 eV ε₁ often grazes zero, so the plasmon can be many eV wide, and another zero could have counted. Its energy hasn't been tested against measurement."], "structure": {"cell": {"a": 3.701, "c": 15.63}, "sites": [["Ca", "2g", 0, 0, 0.1093], ["Ca", "2g", 0, 0, 0.3703], ["Cu", "1c", 0.5, 0.5, 0], ["In", "1d", 0.5, 0.5, 0.5], ["In", "2h", 0.5, 0.5, 0.2403]], "relaxed_in": "r²SCAN", "starting_structure": "a calculated one from the Alexandria database"}, "values": {"unscreened_plasma_energy_of_free_electrons_eV": 5.65, "least_unscreened_plasma_energy_over_polarisations_eV": 5.02, "polarisation_of_plasmon_and_onset": "across c", "lowest_plasmon_eV": 10.73, "interband_onset_eV": null, "reflectance_percent": {"450 nm": 52, "550 nm": 54, "633 nm": 65, "650 nm": 66}, "permittivity_at_633_nm": {"ε1": -7.9, "ε2": 9.0}, "interband_ε2": {"0.5 eV": 53, "0.75 eV": 21, "1 eV": 11, "1.25 eV": 13, "1.5 eV": 13, "2 eV": 8.4, "3 eV": 7.5, "5 eV": 4.2}, "plasmonic_quality_−ε1/ε2_at_633_nm": 0.88, "colour_CIELAB": {"L*": 80, "a*": 6, "b*": 4, "C*": 7}, "sunlight_absorbed_by_an_opaque_piece_percent": 32, "daylight_through_a_10_nm_film_percent": 42, "width_of_hyperbolic_range_eV": 0.0, "absorption_of_a_small_sphere_in_water_um2_per_um3": {"400 to 700 nm": 29, "700 to 1350 nm": 6.0}, "mean_interband_ε2_from_800_to_2500_nm": 19}, "ground_state": {"method": "r²SCAN", "program": "dft", "energy_above_hull_meV_per_atom": 62, "magnetic_order": "none"}, "notes_on_the_results": {"notes": ["The free electrons' plasma energy is 5.65 eV (5.9 across c and 5.0 along c). The plasmon is given for light polarised across c, where the crystal conducts best. With the transitions between bands, the lowest plasmon lies at 10.73 eV, where that polarisation's ε₁ rises through zero and ε₂, with the free electrons' part, is 0.36.", "For light polarised across c, the ε₂ of the transitions between bands is already over 1 at 0.3 eV, the lowest energy that is looked at, so no onset is given. A clear window, in which it stays under 1 just above the plasmon, is looked for only where the plasmon lies under 5 eV.", "At 633 nm, by axis, ε is −9.0 + 7.9i across c and −5.7 + 11i along c. Depending on the polarisation, it reflects 68% across c and 57% along c, a contrast of 11 points.", "The absorption of a small sphere of it in water has no strong, clear peak between 0.5 and 5 eV, but rises to 115 μm² per μm³ by 5 eV. The sphere's plasmon needs ε₁ near −3.5 and a small ε₂."]}, "run_times": {"this_property": ["r²SCAN single point with independent-particle optics (8 atoms, 288 k-points, 131 bands, k·p interpolation between the k-points): 45 s on 4 vCPUs (AMD EPYC)."]}}